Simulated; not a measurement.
{"what": "the Ta 4f, O 1s and N 1s XPS lines at a defect", "defect": "Ta in place of Al", "place": "2.4 Å from the electrode's outer plane at interface 1", "stack": "amorphous Al₂O₃ between TaN(001) electrodes with 4.8 more O per nm²", "series": ["XPS lines: Impurities in place of the oxide's cation at interface 1, in a stack of amorphous Al₂O₃ between TaN(001) electrodes with 4.8 more O per nm², by the element"], "model": "The clean cell has 327 atoms and an area of 126 Å², with sides of 11.2 and 11.2 Å. It repeats the electrode and the oxide with no vacuum, so it's a shorted capacitor with two interfaces, whose outer planes of metal are 19.5 Å apart. The electrode is 5 atomic planes of stoichiometric rock-salt TaN(001). It has r²SCAN's lattice. The oxide has 6 O atoms beyond its formula for each interface. So thin a glass lies partly in layers along the electrodes. In r²SCAN this glass's bands lie about 0.4 eV higher in its middle than near its faces, which a charged defect feels. The learned potential PET-MAD melted the oxide and cooled it over 19 ps to its bulk's density, with springs that kept the electrode whole and the layers from mixing. r²SCAN took the lowest of 3 such stacks, tried 28 local disturbances on it (none of the last round lowered it by over 0.06 eV), and relaxed its atoms and period. It is one model, and a real interface has many structures. A barrier comes from a straight line through the oxide's inner potentials, extended towards the metal, though in a glass they can bend. ", "method": "XPS binding energies by ΔSCF in VASP 6.6.1, with plane waves to 420 eV and PAW potentials, in the meta-GGA r²SCAN, the meta-GGA LAK and the GGA PBEsol, each self-consistent. A binding energy is the total energy with one core electron taken from one atom, less the ground state's, with the atoms held. The valence electrons relax about the hole. The hole is spherical and has no spin, and the other core electrons are frozen, so there are no multiplets, spin–orbit splittings, satellites or widths. The structures were relaxed beforehand in our DFT code's r²SCAN. The runs have the one k-point (¼, ¼, 0), 0.2 eV of Gaussian smearing and no spin. The electron goes to the Fermi level, so the cell stays neutral. The hole's periodic images are removed by this study's own model of a Gaussian charge between grounded plates, with the oxide's calculated optical permittivity. The metal's electrons screen the hole, partly on its own atom, whose gain is counted in the bands within about 1 eV of the Fermi level. Holes are made only in the metal and within about 5.5 Å of it, since in so small a cell a further one and its images can pull the oxide's conduction band down to the Fermi level. The defect has the lowest form that a search found near its site, from starts that were built by rule or proposed by learned potentials. It's named as it was built, and its bonds show what it became. Only a few of the added and near atoms have a hole. Most near ones were picked for a bond to an added atom or for the largest change of their potential in our DFT code, so they aren't typical. The Fermi level sets its charge. Its own images are removed by that model too, with the static permittivity and a charge that is fitted to the far atoms' levels. The PAW files are Al_GW, N, O and Ta_sv_GW. Where mixing didn't settle, a run went on by direct minimisation, and any error from FEXCP is that first try's.", "known_errors": "Against measurements, this study's HSE06 values (r²SCAN's at metals) were off on average by 0.32 eV (28.4%) in 55 shifts of atoms at interfaces or defects (with the right sign in 50 of the 51 of 0.3 eV or more), 0.33 eV (12.1%) in 16 shifts between layers (with the right sign in 16 of the 16 of 0.3 eV or more) and 0.42 eV (42% of a typical shift of 1 eV) in 38 lines counted from another element's or from a metal's Fermi level. Our marks are 25% with nine right signs in ten for each of the first two groups, and 0.5 eV for the third. By those, the first misses. Without GeO₂'s values, whose miss led us to change Ge's PAW file, the first group was 0.29 eV (26.6%) off, and the first misses. 49 more measured values have no calculated one. A measured peak's assignment to a bonding is itself often inferred, and some were measured on another shell, as Ga's and Ge's 3d. Of the shifts in the first two groups, O's 12 were 0.50 eV (32.1%) off. As a test of the frozen core, HSE06's shifts between gas molecules were set against all-electron ΔSCF in PySCF: Ta 4f was, in one shift, 0.02 eV (1%) too small; O 1s was, on average over 15 shifts, 0.02 eV (1%) off; N 1s was, on average over 5 shifts, 0.07 eV (2%) off. The oxide's binding energies include this model's interface dipole, and are probably too high: against 18 measurements, such stacks' barriers for electrons in our DFT code's HSE06 were 0.8 eV off on average (25%) with oxidised interfaces and 1.3 eV (42%) with stoichiometric ones, mostly too low. In r²SCAN, in two stacks on Ru, a 4 × 4 mesh of k-points lowered the metal's line by 0.12 to 0.13 eV, which can be most of a metal atom's shift, and six of the oxide's by up to 0.06 eV (6% of a shift of 1 eV). In four stacks, twice the area moved eight of the oxide's lines by −0.07 to +0.12 eV. It raised most those whose hole draws part of an electron into the oxide, as happens where the barrier is low. ", "notes": ["In r²SCAN this glass's bands lie about 0.4 eV higher in its middle than near its faces, which a charged defect feels. ", "A hole within 3.5 Å of the metal can take much of an electron from it. Its value is then that of this well-screened state, which lies up to about 1 eV under the poorly screened one, may hold only part of the line's intensity, and doesn't count in a mean line. That is so in r²SCAN, LAK and PBEsol for Ta328 with the defect."], "conventions": "A shift is positive where the binding energy is higher, and counts from a layer's mean line in the clean stack: Ta 4f and N 1s from that of the electrode and O 1s from that of the amorphous Al₂O₃. A mean line is that of the layer's regular inner atoms, with their mean initial state and the mean screening of up to three of them. In the oxide they are those 3 to 5.5 Å from the metal, which screens them more than it would a thick film, and so unevenly that this zero is uncertain by a few tenths of an eV. A shift's initial-state part is that of the core's Kohn–Sham level in the ground state, and its final-state part is the rest, which comes from how the hole is screened. Each binding energy is calculated as a difference from the same line in a gas, and put on an absolute scale by the measured O 1s at 539.9 eV in H₂O (as given in Huang, J. Chem. Theory Comput., 20, 7990, 2024) and N 1s at 405.56 eV in NH₃ (as given in Huang, J. Chem. Theory Comput., 20, 7990, 2024). A shift uses no measured value. Bader charges are our DFT code's, in r²SCAN, without the hole. Atoms keep their numbers in the clean stack. A depth counts from the plane that divides two layers, which an interface's own atoms can lie on either side of. Added atoms follow the last. A change is an atom's binding energy with the defect, less its own in the clean stack. Places in Å count from the defect's centre, with z across the layers.", "mean_lines_of_the_clean_stack": [{"line": "Ta 4f", "layer": "electrode", "inner_atoms": 13, "of_which_a_hole_counts_in_the_mean": 1, "shift_eV": "the zero", "Ta 4f binding energy from the Fermi level, less that of gaseous TaF₅ from the vacuum, eV": {"r²SCAN": -11.74, "LAK": -11.65, "PBEsol": -11.28}, "standard_deviation_of_their_initial_state_shifts_in_PBEsol_eV": 0.23}, {"line": "N 1s", "layer": "electrode", "inner_atoms": 13, "of_which_a_hole_counts_in_the_mean": 1, "shift_eV": "the zero", "N 1s binding energy from the Fermi level, eV": {"r²SCAN": 398.15, "LAK": 398.1, "PBEsol": 398.43}, "standard_deviation_of_their_initial_state_shifts_in_PBEsol_eV": 0.1}, {"line": "O 1s", "layer": "amorphous Al₂O₃", "inner_atoms": 34, "of_which_a_hole_counts_in_the_mean": 3, "shift_eV": "the zero", "O 1s binding energy from the Fermi level, eV": {"r²SCAN": 532.05, "LAK": 532.11, "PBEsol": 532.1}, "standard_deviation_of_their_initial_state_shifts_in_PBEsol_eV": 0.5, "part of the line that is screening by the other layers, in the continuum model, eV": -0.49}], "the_same_atoms_in_the_clean_stack": [{"atom": "O143", "place": "4.0 Å into the amorphous Al₂O₃ from the electrode's outer plane at interface 1", "bonds_angstrom": {"Al303": 1.771, "Al217": 1.925, "Al285": 2.137}, "bond_angles_degrees": [115, 118, 127], "bader_charge": -1.7, "O 1s shift, eV": {"r²SCAN": -0.83, "LAK": -0.83, "PBEsol": -0.8}, "parts_of_PBEsol's_shift_eV": {"initial_state": -0.39, "final_state": -0.41}, "O 1s binding energy from the Fermi level, eV": {"r²SCAN": 531.21, "LAK": 531.28, "PBEsol": 531.3}, "its_gain_of_electrons_with_the_hole_in_r²SCAN": 0.0}, {"atom": "N121", "place": "in the electrode's outer plane at interface 1", "bonds_angstrom": {"Ta128": 2.06, "Ta125": 2.084, "Ta129": 2.135, "Ta124": 2.174, "Ta101": 2.25}, "bader_charge": -1.76, "N 1s shift, eV": {"r²SCAN": -0.09, "LAK": -0.05, "PBEsol": -0.16}, "parts_of_PBEsol's_shift_eV": {"initial_state": -0.17, "final_state": 0.01}, "N 1s binding energy from the Fermi level, eV": {"r²SCAN": 398.06, "LAK": 398.05, "PBEsol": 398.27}}], "with_the_defect": [{"place": "2.4 Å into the amorphous Al₂O₃ from the electrode's outer plane at interface 1", "new_bonds_angstrom": {"N121–Ta328": 2.17, "O143–Ta328": 1.86, "O190–Ta328": 2.34, "O206–Ta328": 2.35, "Al236–O299": 1.99, "O238–Ta328": 2.25, "O316–Ta328": 2.02, "O318–Ta328": 1.91}, "broken_bonds_angstrom": {"O143–Al285": 2.55}, "atoms_with_a_hole": [{"atom": "Ta328", "which": "added", "place": "2.4 Å into the amorphous Al₂O₃ from the electrode's outer plane at interface 1", "bonds_angstrom": {"O143": 1.857, "O318": 1.915, "O316": 2.021, "N121": 2.175, "O238": 2.254, "O190": 2.34, "O206": 2.348}, "bader_charge": 2.92, "Ta 4f shift, eV": {"r²SCAN": 1.95, "LAK": 2.02, "PBEsol": 1.68}, "parts_of_PBEsol's_shift_eV": {"initial_state": 1.41, "final_state": 0.27}, "Ta 4f binding energy from the Fermi level, less that of gaseous TaF₅ from the vacuum, eV": {"r²SCAN": -9.78, "LAK": -9.63, "PBEsol": -9.6}, "its_gain_of_electrons_with_the_hole_in_r²SCAN": 0.73}, {"atom": "O143", "which": "bonded to the added Ta", "place": "4.1 Å into the amorphous Al₂O₃ from the electrode's outer plane at interface 1", "bonds_angstrom": {"Ta328": 1.857, "Al217": 1.912}, "bond_angles_degrees": [109], "bader_charge": -1.36, "O 1s shift, eV": {"r²SCAN": -1.04, "LAK": -1.07, "PBEsol": -0.98}, "parts_of_PBEsol's_shift_eV": {"initial_state": 0.24, "final_state": -1.22}, "O 1s binding energy from the Fermi level, eV": {"r²SCAN": 531.0, "LAK": 531.04, "PBEsol": 531.12}, "its_gain_of_electrons_with_the_hole_in_r²SCAN": 0.01, "change_eV": {"r²SCAN": -0.21, "LAK": -0.24, "PBEsol": -0.18}, "parts_of_PBEsol's_change_eV": {"initial_state": 0.62, "final_state": -0.8}}, {"atom": "N121", "which": "bonded to the added Ta", "place": "in the electrode's outer plane at interface 1", "bonds_angstrom": {"Ta328": 2.175, "Ta125": 2.203, "Ta124": 2.221, "Ta129": 2.235, "Ta128": 2.253, "Ta101": 2.285}, "bader_charge": -1.78, "N 1s shift, eV": {"r²SCAN": -0.29, "LAK": -0.31, "PBEsol": -0.26}, "parts_of_PBEsol's_shift_eV": {"initial_state": -0.26, "final_state": 0.0}, "N 1s binding energy from the Fermi level, eV": {"r²SCAN": 397.86, "LAK": 397.79, "PBEsol": 398.17}, "change_eV": {"r²SCAN": -0.2, "LAK": -0.26, "PBEsol": -0.11}, "parts_of_PBEsol's_change_eV": {"initial_state": -0.09, "final_state": -0.02}}], "near_atoms_angstrom": {"Ta328": [0.0, 0.0, 0.0], "O143": [-0.26, -0.81, 1.65], "O318": [1.85, -0.26, -0.43], "O316": [-0.87, 1.78, -0.42], "N121": [-0.17, -0.24, -2.15], "O238": [-2.05, -0.85, -0.38], "O190": [0.3, -2.29, -0.37], "O206": [0.81, 1.7, 1.4], "Al217": [0.09, -2.68, 1.5], "Ta124": [1.99, 0.05, -2.55], "Ta125": [-0.89, 1.8, -2.55], "Al200": [2.3, -2.28, -0.3], "O270": [-2.52, 1.26, 1.72], "O197": [2.01, -2.26, 1.47], "Al233": [-1.95, 2.68, 0.7], "Ta129": [-2.3, -0.87, -2.46], "Ta128": [0.02, -2.46, -2.46]}, "PBEsol's initial-state changes of the near atoms' lines, with no hole, eV": {"O143 1s": 0.62, "O318 1s": 0.58, "O316 1s": 0.4, "N121 1s": -0.09, "O238 1s": 0.57, "O190 1s": 0.42, "O206 1s": -0.29, "Al217 2p": -0.11, "Ta124 4f": -0.15, "Ta125 4f": -0.29, "Al200 2p": 0.06, "O270 1s": 0.39, "O197 1s": -0.37, "Al233 2p": 0.04, "Ta129 4f": -0.26, "Ta128 4f": -0.21}}], "agreement_of_the_functionals_on_the_changes": {"margin": 0.1, "all methods": {"on_each_atom's_sign": {"agree": 2, "disagree": 0}, "on_each_pair's_order": {"agree": 0, "disagree": 0, "too_close_to_tell": 1}}, "LAK against r²SCAN": {"on_each_atom's_sign": {"agree": 2, "disagree": 0}, "on_each_pair's_order": {"agree": 0, "disagree": 0, "too_close_to_tell": 1}, "mean_difference": -0.045, "mean_absolute_difference_as_percent_of_the_mean_size": 22.0, "mean_absolute_difference_in_changes_between_atoms_as_percent_of_their_mean_size": null}, "PBEsol against r²SCAN": {"on_each_atom's_sign": {"agree": 2, "disagree": 0}, "on_each_pair's_order": {"agree": 0, "disagree": 0, "too_close_to_tell": 1}, "mean_difference": 0.06, "mean_absolute_difference_as_percent_of_the_mean_size": 29.3, "mean_absolute_difference_in_changes_between_atoms_as_percent_of_their_mean_size": null}}, "median minutes for one hole on 32 CPUs, with each functional starting from the last one's orbitals": {"PBEsol": 9.1, "r²SCAN": 5.6, "LAK": 5.1}, "run_times": ["single points of the ground state in VASP, in PBEsol, then r²SCAN, then LAK, 2 runs (327 atoms): 1,024 to 1,461 s each on 32 vCPUs (AMD EPYC, Intel Xeon).", "single points with a core hole in VASP, in PBEsol, then r²SCAN, then LAK, 10 runs (327 atoms): 841 to 3,935 s each on 32 vCPUs (AMD EPYC, Intel Xeon)."]}